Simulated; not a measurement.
{"formula": "CoRe2O8·4H2O", "space_group": "P-1", "property": "Bader charges", "method": {"name": "r²SCAN+U+rVV10 (U = 2.3 eV on Co), with Bader's analysis of the density", "program": "our DFT code", "known_error": "In our tests on over 100 crystals, our DFT code's and VASP's mean charges of an element differed by 0.01 e in the median, and by about 0.3 e at most, in perchlorates, where our DFT code's match a calculation with all the electrons."}, "notes": ["Sites are numbered by element in the order of the structure's list, and are given only where an element's atoms differ by 0.05 e or more.", "A Bader charge is not an oxidation state: in a salt it's usually smaller, and in an alloy it also counts how the atoms share the space.", "Our own script averages the atoms' charges, and gives any maximum of the density on a bond between two like atoms of a non-metal or metalloid to those atoms.", "The values leave out spin–orbit coupling.", "The remaining notes are on the crystal's structure and ground state.", "In our tests on oxides, the gap in r²SCAN with a U missed measured ones by 0.5 eV on average, and was about as often too wide as too narrow.", "r²SCAN+U+rVV10 can choose the wrong magnetic order, or give one to a crystal that really has none."], "caution": "The crystal's structure or ground state is in some doubt; see the notes after the results.", "structure": {"cell": {"a": 6.842, "b": 6.263, "c": 6.992, "alpha": 65.76, "beta": 70.64, "gamma": 71.7}, "sites": [["Co", "1a", 0, 0, 0], ["Re", "2i", 0.4283, 0.6706, 0.709], ["O", "2i", 0.0215, 0.3389, 0.776], ["O", "2i", 0.1358, 0.0799, 0.1779], ["O", "2i", 0.2968, 0.8986, 0.814], ["O", "2i", 0.3053, 0.3158, 0.3866], ["O", "2i", 0.3251, 0.7148, 0.4985], ["O", "2i", 0.3946, 0.3994, 0.9079], ["H", "2i", 0.1294, 0.3347, 0.6442], ["H", "2i", 0.0988, 0.5356, 0.2677], ["H", "2i", 0.1988, -0.045, 0.2935], ["H", "2i", 0.2369, 0.1834, 0.0883]], "relaxed_in": "r²SCAN+U+rVV10 (U = 2.3 eV on Co)", "starting_structure": "a calculated one from the Materials Project"}, "values": {"mean_charges_e": {"Co": 1.51, "Re": 2.95, "O": -1.04, "H": 0.64}, "charges_of_unlike_sites_e": {"O1": -1.24, "O2": -1.24, "O3": -0.96, "O4": -0.97, "O5": -0.93, "O6": -0.93}, "mean_basin_volumes_Å3": {"Co": 9.1, "Re": 11.2, "O": 17.0, "H": 1.8}}, "ground_state": {"method": "r²SCAN+U+rVV10", "program": "our DFT code", "energy_above_hull_meV_per_atom": 0, "magnetic_order": "ferromagnetic", "kind_of_order_is_decided_in_this_method": false}, "notes_on_the_results": {"notes": ["The remaining notes are on the crystal's structure and ground state.", "The magnetic order is undecided, since the lowest states are too close to rank with confidence."]}, "run_times": {"this_property": ["Our DFT code, r²SCAN+U+rVV10 single point with Bader charges (23 atoms, 180 k-points, spin-polarised): 74 s on 16 vCPUs (AMD EPYC)."]}}